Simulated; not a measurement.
{"fragment": "CH3CHNCH3", "formula": "C3H7N", "face": "IrAl(110)", "about": "Part of a network of reactions for the thermal atomic layer deposition of IrAl on itself. The slab was cut from the crystal at rev-vdW-DF2's lattice (a = 3.006 Å), and is 6.5 Å thick, with its lowest 50% of atoms held and Al and Ir outermost. In rev-vdW-DF2 it had the lowest surface energy, by only 1 to 3%, of 8 endings of 5 low-index faces that aren't polar, each in its smallest cell, at chemical potentials midway between those of the film's equilibria with its two neighbouring solids. In rev-vdW-DF2's tests of this slab with Cl, CO and an adatom, a finer k-mesh than the energies' moved an energy of adsorption by up to 0.04 eV (2.2%), a wider cell (where the site was the same) by 0.02 eV (1.0%), and more held layers by 0.08 eV (4.1%), where the percentages are of those energies' mean size.", "method": "Plane-wave PAW DFT. rev-vdW-DF2 made the structures and vibrations, from starts that learned potentials proposed, and r²SCAN+rVV10, optB88-vdW and RPBE are single points on those structures. optB88-vdW is close kin to rev-vdW-DF2, so their agreement shows little, and RPBE has no dispersion, so it binds large fragments too weakly. A star marks what is adsorbed. Each fragment is alone in its cell on a clean face, where a film that grows is crowded and rough. Energies are electronic, with no zero-point energy unless they say so. The slab is Al32Ir32, with its lowest 32 atoms held, in a cell of 1.02 nm² by 22.5 Å, with a dipole correction. Its k-mesh is 2×2 shifted for structures and 3×3 for energies, which are extrapolated from a Gaussian smearing of 0.2 eV. Each energy had a search for lower electronic states. rev-vdW-DF2's also tested for a magnet, and the other methods have spin only where it found one. Free molecules and solids were relaxed in rev-vdW-DF2 too, in cells and meshes of their own, and each method has one cutoff for them and the slab. Atoms count as bonded within 1.22 times the sum of their covalent radii plus 0.1 Å, and hollows of different stacking aren't told apart. Wavenumbers are with the slab held still, so by the reduced mass the stretch of a bond to one of its atoms is too low, by up to about half where that atom is much the lighter.", "search": "The learned potential PET-MAD relaxed 112 starts, which were made by docking it at random sites. It then tried 64 changes to the lowest. Another learned potential relaxed 144 more starts. DFT relaxed 3 of the proposed structures.", "known_errors": ["Against 9 binding energies of H, O and small molecules on Ru, Rh and Ir, derived from measurements, the mean absolute error was 0.33 eV (29% of the mean size) in rev-vdW-DF2, 0.49 (43%) in r²SCAN+rVV10, 0.33 (29%) in optB88-vdW and 0.29 (25%) in RPBE. In rev-vdW-DF2, all of them were too strong. RPBE's error is mostly that of NH₃ and two alkanes, which it binds too weakly or not at all. In rev-vdW-DF2, 7 differences between them of over 0.2 eV (0.61 on average) were 25% off, and 100% had the right sign. So rev-vdW-DF2 missed our pass mark (0.2 eV and 25%, with differences under 50% off and 85% right in sign). Trends between faces are barely tested. No measured case had a halogen, a precursor or a large ligand, or was on Mo or a compound.", "A random 75 early fragments were searched again, about three times as hard and from another seed. In rev-vdW-DF2 that found a state over 0.1 eV lower (3% of a mean formation energy) in 6 of them, by at most 0.8 eV. The larger ones among them had had about 50 to 65 starts on PET-MAD, where later ones have 112."], "first_starts_that_became_something_else_on_PET-MAD": {"CH3CNCH3* + H*": 8}, "adsorption_energy_eV": {"reaction": "CH3CHNCH3(g) → CH3CHNCH3*", "rev-vdW-DF2": -1.48, "r²SCAN+rVV10": -1.67, "optB88-vdW": -1.45, "RPBE": -0.25, "range": "1.42 eV, 117% of their mean size (0.22 eV without RPBE)", "signs": "agree"}, "formation_energy_eV": {"reaction": "3 CH4(g) + NH3(g) → CH3CHNCH3* + 4 H2(g)", "rev-vdW-DF2": 1.98, "r²SCAN+rVV10": 2.23, "optB88-vdW": 1.96, "RPBE": 3.55, "range": "1.59 eV, 65% of their mean size (0.27 eV without RPBE)", "signs": "agree"}, "desorption": {"about": "Whole, by detailed balance with an ideal gas, assuming that every collision sticks with no barrier, on 15 sites a nm². It may react sooner. The adsorbate's atoms vibrate harmonically on a rigid slab, with imaginary modes and those under 50 cm⁻¹ raised to that, which understates the entropy of what is loosely bound.", "°C": [200, 300, 400], "rev-vdW-DF2_zero_point_change_on_adsorbing_eV": 0.06, "free_energy_of_adsorption_at_10_Pa_eV": {"rev-vdW-DF2": [-0.02, 0.28, 0.57], "r²SCAN+rVV10": [-0.22, 0.08, 0.37], "optB88-vdW": [0.01, 0.3, 0.6]}, "log10_rate_constant_per_s": {"rev-vdW-DF2": [3.8, 6.4, 8.2], "r²SCAN+rVV10": [1.7, 4.7, 6.7], "optB88-vdW": [4.1, 6.7, 8.4], "range": [2.4, 2.0, 1.7]}, "unbound_at_this_structure_or_too_weakly_bound_for_a_rate_in": ["RPBE"]}, "in_rev-vdW-DF2": {"bonded": "C to 1 Ir; N to 1 Al and 1 Ir", "bonds_to_the_slab_Å": {"C5–Ir(s)": [2.15], "N7–Al(s)": [1.94], "N7–Ir(s)": [2.2]}, "own_bonds_Å": {"C1–C5": 1.52, "C5–N7": 1.49, "N7–C8": 1.47}, "bader_charge_e": -0.75, "bader_charges_e": {"C1": 0.02, "C5": 0.16, "N7": -1.22, "C8": 0.31}, "work_function_eV": {"clean": 5.22, "with_it": 4.61}, "d_band_centre_of_the_bonded_atoms_when_clean_eV": -1.69, "largest_move_of_a_slab_atom_Å": 0.16, "wavenumbers_cm-1": "112 139 155 235 250 271 301 336 373 532 578 791 941 987 1027 1050 1091 1116 1153 1307 1338 1388 1411 1416 1430 1442 2851 2896 2903 2953 2961 2992 3016", "poses_and_their_eV_above_it_on_the_structures_mesh": [["C to 1 Ir; N to 1 Al and 1 Ir", 0.0], ["C to 1 Al and 1 Ir; N to 1 Al and 1 Ir", 0.36]], "structure_Å": "C1 0.00 0.00 2.82; H2 -0.47 -0.05 3.81; H3 0.94 0.55 2.93; H4 0.24 -1.03 2.51; C5 -0.91 0.71 1.82; H6 -1.18 1.69 2.26; N7 -2.17 0.00 1.50; C8 -2.91 -0.49 2.67; H9 -2.43 -1.38 3.12; H10 -3.94 -0.76 2.37; H11 -2.98 0.31 3.43; Ir(s) -0.07 0.94 -0.16; Al(s) -2.88 1.08 0.06; Ir(s) -1.75 -1.40 -0.15"}, "run_times": ["a search for a fragment's poses with the learned potential PET-MAD (75 atoms): 270 s on 16 vCPUs (Intel Xeon).", "relaxations with a learned potential, and not DFT (75 atoms): 25 s on one shared H100.", "rev-vdW-DF2 relaxation of a slab, 4 runs (64 to 75 atoms): 18 to 108 s each on 16 vCPUs (AMD EPYC, Intel Xeon).", "rev-vdW-DF2 single point on a slab, with a search for lower electronic states, 3 runs (64 to 75 atoms): 18 to 192 s each on 16 vCPUs (AMD EPYC).", "r²SCAN+rVV10 single point on a slab, with a search for lower electronic states, 2 runs (64 to 75 atoms): 67 to 86 s each on 16 vCPUs (AMD EPYC).", "optB88-vdW single point on a slab, with a search for lower electronic states, 2 runs (64 to 75 atoms): 24 to 35 s each on 16 vCPUs (AMD EPYC).", "RPBE single point on a slab, with a search for lower electronic states, 2 runs (64 to 75 atoms): 18 to 22 s each on 16 vCPUs (AMD EPYC).", "rev-vdW-DF2 force constants of an adsorbate by finite differences in the DFT code, 2 runs (75 atoms): 255 to 286 s each on 16 vCPUs (AMD EPYC)."]}